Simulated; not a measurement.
{"formula": "BaMgIr", "space_group": "P4/nmm", "property": "Bader charges", "method": {"name": "r²SCAN, with Bader's analysis of the density", "program": "our DFT code", "known_error": "In our tests on over 100 crystals, our DFT code's and VASP's mean charges of an element differed by 0.01 e in the median, and by about 0.3 e at most, in perchlorates, where our DFT code's match a calculation with all the electrons."}, "notes": ["A Bader charge is not an oxidation state: in a salt it's usually smaller, and in an alloy it also counts how the atoms share the space.", "Our own script averages the atoms' charges, and gives any maximum of the density on a bond between two like atoms of a non-metal or metalloid to those atoms.", "Electrons between the atoms, as in an electride, count as an atom's unless the density has a maximum there.", "The values leave out spin–orbit coupling."], "structure": {"origin_choice": 2, "cell": {"a": 4.304, "c": 8.21}, "sites": [["Ba", "2c", 0.25, 0.25, 0.3356], ["Mg", "2a", 0.75, 0.25, 0], ["Ir", "2c", 0.25, 0.25, 0.7973]], "relaxed_in": "r²SCAN", "starting_structure": "a calculated one from the Alexandria database"}, "values": {"mean_charges_e": {"Ba": 1.06, "Mg": 1.51, "Ir": -2.56}, "mean_basin_volumes_Å3": {"Ba": 28.8, "Mg": 6.5, "Ir": 40.7}}, "ground_state": {"method": "r²SCAN", "program": "our DFT code", "energy_above_hull_meV_per_atom": 61, "magnetic_order": "none"}, "run_times": {"this_property": ["Our DFT code, r²SCAN single point with Bader charges (6 atoms, 576 k-points): 16 s on 4 vCPUs (Intel Xeon)."]}}